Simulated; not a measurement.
{"formula": "NH4MoO3(IO3)", "space_group": "Pna2_1", "property": "orbital make-up of the electronic states", "method": {"name": "r²SCAN+U (U = 2.7 eV on Mo), with Löwdin's projections of the states", "program": "our DFT code", "known_error": "In our tests on eleven compounds of Cr to Ni, VASP's U, which acts on other orbitals than our DFT code's, gave the d states 1 to 9 points more of the valence edge, in one made the lowest empty state another band's, and moved the d states' centre up by up to 0.4 eV and the anion's p down by up to 0.6 in the five where those were compared, while another choice of orbitals often changes a share by 10 to 60% of itself."}, "notes": ["Our DFT code projects the states on free atoms' orbitals, made orthogonal by Löwdin's method, and our own script averages over energy, so counts and shares are approximate.", "A shell's centre is the mean energy of the middle 80% of its filled states, over all its element's atoms, and its marks are the means around their 10% and 90% points. Its count includes its share of the bonds, so a formally empty shell has one too.", "What a shell has below the lowest energy that is counted, as in the 2s bands of N, O and F, is left out, so its count can be short.", "Energies are from the valence-band top, and states are counted down to −12 eV. A shell may have gaps between its marks, so its centre is a mean and needn't be a level. Weight in a distant band can pull a mark far out, and the centre too.", "The U lowers the filled states of the shell that it acts on and raises the empty ones, so these figures depend on its size.", "The shares of the highest filled and the lowest empty state are means over any states that are degenerate with them. Those within 0.3 eV can differ, since a flatter band nearby can outweigh that state.", "The rest of the states lies in shells that aren't named, such as most elements' outer s, or in no orbital, as between the atoms. Most metals' empty p shells aren't projected on, so their neighbours' counts and shares take in part of that weight.", "These states are calculated without spin–orbit coupling, which would split I 5p.", "The remaining notes are on the crystal's structure and ground state.", "In our tests on oxides, the gap in r²SCAN with a U missed measured ones by 0.5 eV on average, and was about as often too wide as too narrow."], "values": {"filled_shells": {"N 2p": {"electrons_per_atom": 4.2, "centre_eV": -6.98, "lower_mark_eV": -7.1, "upper_mark_eV": -5.5}, "H 1s": {"electrons_per_atom": 0.4, "centre_eV": -7.0, "lower_mark_eV": -7.1, "upper_mark_eV": -6.6}, "Mo 4d": {"electrons_per_atom": 3.3, "centre_eV": -3.8, "lower_mark_eV": -5.6, "upper_mark_eV": -2.4}, "I 5p": {"electrons_per_atom": 2.2, "centre_eV": -4.89, "lower_mark_eV": -6.8, "upper_mark_eV": -1.8}, "O 2p": {"electrons_per_atom": 4.8, "centre_eV": -2.14, "lower_mark_eV": -5.2, "upper_mark_eV": -0.5}}, "shares_within_0.3_eV_of_the_valence_band_top_percent": {"O 2p": 86, "I 5p": 4, "Mo 4d": 1, "the rest": 8}, "shares_within_0.3_eV_of_the_conduction_band_bottom_percent": {"Mo 4d": 62, "O 2p": 30, "I 5p": 3, "the rest": 4}, "shares_of_the_highest_filled_state_percent": {"O 2p": 85, "I 5p": 6, "Mo 4d": 1, "the rest": 8}, "shares_of_the_lowest_empty_state_percent": {"Mo 4d": 65, "O 2p": 29, "I 5p": 2, "the rest": 4}}, "structure": {"cell": {"a": 7.848, "b": 10.216, "c": 7.354}, "sites": [["N", "4a", 0.0226, 0.1193, 0], ["H", "4a", -0.055, 0.1906, 0.0546], ["H", "4a", 0.0266, 0.1315, 0.8619], ["H", "4a", 0.0245, 0.9726, 0.5293], ["H", "4a", 0.1445, 0.1286, 1.0515], ["Mo", "4a", 0.0057, 0.4681, 0.2267], ["I", "4a", 0.2257, 0.7374, 0.0676], ["O", "4a", 0.061, 0.5189, 0.9701], ["O", "4a", 0.0699, 0.151, 0.5711], ["O", "4a", 0.1392, 0.65, 0.6591], ["O", "4a", 0.1346, 0.6552, 0.2672], ["O", "4a", 0.1907, 0.3822, 0.26], ["O", "4a", 0.2166, 0.3873, 0.6829]], "relaxed_in": "r²SCAN+U (U = 2.7 eV on Mo)", "starting_structure": "a measured one from the Crystallography Open Database"}, "ground_state": {"method": "r²SCAN+U", "program": "our DFT code", "energy_above_hull_meV_per_atom": 155, "magnetic_order": "none"}, "run_times": {"this_property": ["Our DFT code, r²SCAN+U single point with density of states (52 atoms, 48 k-points, 336-point k-mesh for the density of states): 5.5 min on 16 vCPUs (Intel Xeon)."]}}